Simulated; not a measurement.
{"formula": "SrPdZnSn2", "space_group": "P4/nmm", "property": "relaxed structure and formation energy", "method": {"name": "r²SCAN", "program": "dft", "known_error": "On alloys and other crystals with few anions or none in our tests, it missed measured formation enthalpies by 0.05 eV per atom and volumes by 1.5% on average. Its competing phases and elements may have used any of our builds. Put on one zero, their energies agreed within 0.13 meV per atom in nine of ten, but about one magnetic run in fifty ended in another state."}, "notes": ["A learned potential took the relaxation's first steps, and DFT finished it. No distortion of lower symmetry was looked for, except any that an order of spins or orbitals brings, so the crystal may be unstable against one.", "The values with spin–orbit coupling rest on a further run, with no atom moved. All the others leave it out.", "The hull is built from a list of measured and predicted phases of these elements, in the same method. Most of those were relaxed by a learned potential and then loosely by DFT, which in a few left the potential's cell as it was.", "In our tests the cohesive energies of 22 transition metals missed by 0.4 eV per atom on average, and a compound carries its elements' errors in proportion.", "The states at the Fermi level are averaged over about 0.1 eV.", "A label such as Sn1 counts that element's sites, in the structure's order.", "Our list of phases has no other structure of this formula, so none was compared.", "r²SCAN puts grey tin, the reference for Sn, about 0.1 eV per atom too far below white tin, the metal (against the real difference in Mehl et al., arXiv:2010.07168). So a metal's formation energy can be about 0.1 eV too high for each Sn atom, as our fit to measured intermetallics also finds, with a wide scatter. That changes its energy above the hull only where elemental Sn is a competing phase."], "values": {"formation_energy_eV_per_atom": -0.595, "energy_above_hull_meV_per_atom": 8, "cohesive_energy_eV_per_atom": 3.37, "band_gap_eV": 0.0, "states_at_fermi_level_per_eV_per_atom": 0.36, "unenhanced_sommerfeld_coefficient_mJ_per_K2_per_mol_of_atoms": 0.85, "density_g_per_cm3": 6.97, "volume_Å3_per_atom": 23.66, "magnetic_order": "none", "formation_energy_with_spin_orbit_eV_per_atom": -0.593, "band_gap_with_spin_orbit_eV": 0.0, "states_at_fermi_level_with_spin_orbit_per_eV_per_atom": 0.36, "dimensions_of_bonding": 3, "is_polar": false, "nearest_neighbours_Å": {"Pd–Sn": 2.66, "Zn–Sn": 2.77, "Sr–Sn": 3.46}, "neighbours": {"Sr": "8 Sn (4 at 3.46 and 4 at 3.66 Å), 4 Pd at 3.52 Å and 4 Zn at 3.63 Å [1 more Sn at 4.39 Å]", "Pd": "5 Sn (1 at 2.66 and 4 at 2.71 Å) and 4 Sr at 3.52 Å", "Zn": "4 Sn at 2.77 Å, 4 Zn at 3.23 Å and 4 Sr at 3.63 Å", "Sn1": "4 Pd at 2.71 Å, 4 Sn at 3.23 Å and 4 Sr at 3.66 Å [distorted cuboctahedron]", "Sn2": "1 Pd at 2.66 Å, 4 Zn at 2.77 Å and 4 Sr at 3.46 Å"}, "lowest_mixture_of_other_formulas": [{"formula": "SrPdSn2", "space_group": "Cmcm", "share_of_atoms": 0.533, "formation_energy_eV_per_atom": -0.716, "structure_is_by_analogy": true}, {"formula": "PdZn3", "space_group": "I4/mmm", "share_of_atoms": 0.267, "formation_energy_eV_per_atom": -0.376, "structure_is_from": "the Materials Project"}, {"formula": "SrSn2", "space_group": "P6_3mc", "share_of_atoms": 0.2, "formation_energy_eV_per_atom": -0.604, "structure_is_by_analogy": true}], "energy_above_that_mixture_meV_per_atom": 8}, "structure": {"origin_choice": 2, "cell": {"a": 4.564, "c": 11.359}, "sites": [["Sr", "2c", 0.25, 0.25, 0.2482], ["Pd", "2c", 0.25, 0.25, 0.6283], ["Zn", "2a", 0.75, 0.25, 0], ["Sn", "2b", 0.75, 0.25, 0.5], ["Sn", "2c", 0.25, 0.25, 0.8621]], "relaxed_in": "r²SCAN", "before_relaxation": {"source": "a calculated one from the Open Quantum Materials Database", "space_group": "P4/nmm", "origin_choice": 2, "cell": {"a": 4.597, "c": 11.492}, "sites": [["Sr", "2c", 0.25, 0.25, 0.2509], ["Pd", "2c", 0.25, 0.25, 0.6295], ["Zn", "2a", 0.75, 0.25, 0], ["Sn", "2b", 0.75, 0.25, 0.5], ["Sn", "2c", 0.25, 0.25, 0.8616]]}}, "notes_on_the_results": {"notes": ["The formation energy is relative to fcc Sr (ferromagnetic in r²SCAN, unlike the real metal; the moments lower that metal by about 8 meV per Sr atom), fcc Pd (ferromagnetic in r²SCAN, unlike the real metal; the moments lower that metal by about 10 meV per Pd atom), hcp Zn and grey Sn.", "No lower state came from starting with parallel or opposed spins."]}, "run_times": {"relaxation_and_ground_state": ["The learned potential PET-MAD, first guess at the structure, which DFT may not use (10 atoms): 12 s on 4 vCPUs (AMD EPYC).", "r²SCAN single point, 9 runs: from 9 s (10 atoms, 128 k-points, light settings) to 29 s (20 atoms, 64 k-points, spin-polarised, light settings) on 4 vCPUs (AMD EPYC), summing to 2.5 min.", "r²SCAN single point, 2 runs (20 atoms, 64 k-points, spin-polarised, light settings): 13 s each on 16 vCPUs (AMD EPYC).", "r²SCAN relaxation (10 atoms, 192 k-points, 5 steps): 10 s on 16 vCPUs (AMD EPYC).", "r²SCAN single point with band energies (10 atoms, 196 k-points, bands at 93 k-points): 11 s on 16 vCPUs (AMD EPYC).", "r²SCAN single point with density of states (10 atoms, 147 k-points, 1,176-point k-mesh for the density of states): 9 s on 16 vCPUs (AMD EPYC).", "r²SCAN+SOC single point with density of states (10 atoms, 147 k-points, 1,176-point k-mesh for the density of states): 32 s on 16 vCPUs (AMD EPYC).", "Together these used 34 vCPU-minutes."]}}